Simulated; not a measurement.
{"formula": "TlAlF4", "space_group": "P4/mmm", "property": "band gap", "method": {"name": "HSE06, without phonons or spin–orbit coupling, but for the values that name the coupling", "program": "dft", "known_error": "In our tests on ten halides of Tl or Pb, HSE06 without spin–orbit coupling missed the measured gap by 0.3 eV on average, either way."}, "notes": ["The change that spin–orbit coupling makes to the gap is from HSE06 made self-consistent with it.", "In our tests on five halides of Tl or Pb, HSE06's gap with the coupling was 0.4 to 1.0 eV narrower than the measured one.", "The remaining notes are on the crystal's structure and ground state.", "A real form can lie above another if it is made at high pressure or temperature. DFT can also misrank two forms, as r²SCAN puts rutile above anatase, and hcp Co above bcc."], "structure": {"cell": {"a": 3.645, "c": 6.317}, "sites": [["Tl", "1a", 0, 0, 0], ["Al", "1d", 0.5, 0.5, 0.5], ["F", "2e", 0, 0.5, 0.5], ["F", "2h", 0.5, 0.5, 0.2195]], "relaxed_in": "r²SCAN", "starting_structure": "a calculated one from the Materials Project"}, "values": {"band_gap_eV": 5.48, "gap_type": "indirect", "valence_top_at": "R", "conduction_bottom_at": "X", "least_direct_gap_eV": 5.53, "least_direct_gap_at": "X", "band_gap_with_spin_orbit_eV": 5.24, "least_direct_gap_with_spin_orbit_eV": 5.29}, "ground_state": {"method": "r²SCAN", "program": "dft", "energy_above_hull_meV_per_atom": 7, "band_gap_eV": 4.75, "band_gap_with_spin_orbit_eV": 4.49, "magnetic_order": "none"}, "notes_on_the_results": {"notes": ["The remaining notes are on the crystal's structure and ground state.", "The crystal lies 7 meV per atom above another structure of this formula, one from the Materials Project in space group C2/c."]}, "run_times": {"this_property": ["HSE06 single point with band energies, 2 runs (6 atoms, 75 k-points): 6 s (bands at 3 k-points) and 6 s (bands at 2 k-points) on 16 vCPUs (AMD EPYC).", "HSE06+SOC single point with band energies (6 atoms, 75 k-points, bands at 2 k-points): 26 s on 16 vCPUs (AMD EPYC).", "Together these used 10 vCPU-minutes."]}}